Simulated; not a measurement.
{"formula": "Li7Nb8O24", "space_group": "P1", "property": "band gap", "method": {"name": "HSE06, without phonons or spin–orbit coupling", "program": "dft", "known_error": "We have no test on such magnets, and in our tests on 44 magnetic insulators of 3d metals HSE06 missed the measured gap by 0.7 eV on average."}, "notes": ["Whether the gap is direct is left open, since the calculated cell is nearly 4 copies of a smaller one, whose bands it folds together.", "The remaining notes are on the crystal's structure and ground state.", "r²SCAN can choose the wrong magnetic order, or give one to a crystal that really has none."], "caution": "The crystal's structure or ground state is in some doubt; see the notes after the results.", "values": {"band_gap_eV": 2.18, "gap_type": null, "least_direct_gap_eV": null, "sizes_of_the_largest_moments_within_atomic_spheres_μB": {"O": 0.72}}, "structure": {"cell": {"a": 5.182, "b": 8.871, "c": 9.72, "alpha": 72.71, "beta": 89.75, "gamma": 89.77}, "sites": [["Li", "1a", 0, 0, 0], ["Li", "1a", 0.0025, 0.2572, 0.2534], ["Li", "1a", 0.0182, 0.7565, 0.7623], ["Li", "1a", 0.494, 0.2551, 0.7418], ["Li", "1a", 0.4955, 0.509, 0.0083], ["Li", "1a", 0.492, 0.0109, 0.4985], ["Li", "1a", 0.4981, 0.758, 0.2464], ["Nb", "1a", 0.0118, 0.3603, 0.9247], ["Nb", "1a", 0.4991, 0.1205, 0.1725], ["Nb", "1a", 0.5008, 0.3725, 0.419], ["Nb", "1a", 0.5037, 0.8672, 0.9254], ["Nb", "1a", 0.5339, 0.6164, 0.683], ["Nb", "1a", 0.9968, 0.1168, 0.6722], ["Nb", "1a", 0.998, 0.6142, 0.1764], ["Nb", "1a", 0.9969, 0.8694, 0.4162], ["O", "1a", 0.1208, 0.4732, 0.076], ["O", "1a", 0.1263, 0.9638, 0.5792], ["O", "1a", 0.1758, 0.1699, 0.0747], ["O", "1a", 0.1801, 0.692, 0.5893], ["O", "1a", 0.1935, 0.7932, 0.0769], ["O", "1a", 0.2086, 0.2783, 0.5766], ["O", "1a", 0.306, 0.0428, 0.8288], ["O", "1a", 0.3178, 0.419, 0.8261], ["O", "1a", 0.3136, 0.5487, 0.3181], ["O", "1a", 0.3152, 0.9202, 0.3231], ["O", "1a", 0.3721, 0.2246, 0.326], ["O", "1a", 0.3806, 0.7201, 0.8332], ["O", "1a", 0.5893, 0.4773, 0.5776], ["O", "1a", 0.6241, 0.9756, 0.0783], ["O", "1a", 0.6828, 0.6706, 0.0783], ["O", "1a", 0.6877, 0.1706, 0.5733], ["O", "1a", 0.6863, 0.2977, 0.0717], ["O", "1a", 0.6862, 0.8002, 0.572], ["O", "1a", 0.8124, 0.548, 0.8251], ["O", "1a", 0.8041, 0.0505, 0.3234], ["O", "1a", 0.8144, 0.4172, 0.3208], ["O", "1a", 0.822, 0.9173, 0.8295], ["O", "1a", 0.8703, 0.729, 0.3239], ["O", "1a", 0.8744, 0.2254, 0.8241]], "relaxed_in": "r²SCAN", "starting_structure": "a calculated one from the Alexandria database"}, "ground_state": {"method": "r²SCAN", "program": "dft", "energy_above_hull_meV_per_atom": 42, "band_gap_eV": 1.0, "magnetic_order": "ferromagnetic", "kind_of_order_is_decided_in_this_method": false}, "notes_on_the_results": {"notes": ["The remaining notes are on the crystal's structure and ground state.", "The magnetic order is undecided, since the lowest states are too close to rank with confidence."]}, "run_times": {"this_property": ["HSE06 single point with band energies (39 atoms, 16 k-points, bands at 2 k-points, spin-polarised): 2.6 min on 16 vCPUs (AMD EPYC)."]}}